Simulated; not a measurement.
{"formula": "Mg3NF3", "space_group": "Pm-3m", "property": "shifts of the vibrations at Γ with pressure", "method": {"name": "harmonic modes at Γ, from force constants by perturbation theory in r²SCAN, in cells with 2% less and more volume, with the shape and atoms relaxed", "program": "The DFT code, with our own scripts for the modes and their slopes", "known_error": "In our tests on 14 insulators without moments, half of 62 measured slopes, all under 10 cm⁻¹ per GPa, were met within 0.4, and nine in ten within 1.1."}, "notes": ["A Grüneisen parameter is −d ln ν/d ln V, and a slope is that times the frequency over the bulk modulus, both at zero pressure and 0 K.", "Polar modes are taken at their transverse frequencies.", "In our tests, two codes' Grüneisen parameters differed by up to 0.15 for lines above 170 cm⁻¹, and mostly by up to 0.4 for those from 90 to 150, and none under 90 was compared.", "The remaining notes are on the crystal's structure and ground state.", "The gap in r²SCAN is typically 20 to 30% too narrow, by our tests."], "values": {"highest_mode_slope_cm-1_per_GPa": 7.8, "highest_mode_gruneisen_parameter": 1.57, "least_gruneisen_parameter_of_modes_from_50_cm-1": -0.05, "modes": [{"frequency_cm-1": 201, "symmetry": "T1u", "allowed_in": "infrared", "gruneisen_parameter": -0.05, "slope_cm-1_per_GPa": -0.1, "kinetic_energy_and_motion": "F 86%"}, {"frequency_cm-1": 218, "symmetry": "T2u", "allowed_in": "neither Raman nor infrared", "gruneisen_parameter": 0.64, "slope_cm-1_per_GPa": 1.2, "kinetic_energy_and_motion": "Mg 83%, F 17%"}, {"frequency_cm-1": 319, "symmetry": "T1u", "allowed_in": "infrared", "gruneisen_parameter": 3.06, "slope_cm-1_per_GPa": 8.2, "kinetic_energy_and_motion": "F 57%, Mg 42%; stretches Mg–F"}, {"frequency_cm-1": 323, "symmetry": "T2u", "allowed_in": "neither Raman nor infrared", "gruneisen_parameter": 2.88, "slope_cm-1_per_GPa": 7.8, "kinetic_energy_and_motion": "F 83%, Mg 17%; stretches Mg–F"}, {"frequency_cm-1": 405, "symmetry": "T1u", "allowed_in": "infrared", "gruneisen_parameter": 0.81, "slope_cm-1_per_GPa": 2.7, "kinetic_energy_and_motion": "Mg 83%"}, {"frequency_cm-1": 598, "symmetry": "T1u", "allowed_in": "infrared", "gruneisen_parameter": 1.57, "slope_cm-1_per_GPa": 7.8, "kinetic_energy_and_motion": "N 81%; stretches Mg–N"}], "bulk_modulus_GPa": 119}, "structure": {"cell": {"a": 4.205}, "sites": [["Mg", "3c", 0, 0.5, 0.5], ["N", "1b", 0.5, 0.5, 0.5], ["F", "3d", 0.5, 0, 0]], "relaxed_in": "r²SCAN", "starting_structure": "a measured one from the Crystallography Open Database"}, "ground_state": {"method": "r²SCAN", "program": "dft", "energy_above_hull_meV_per_atom": 0, "magnetic_order": "none"}, "notes_on_the_results": {"notes": ["A separate calculation of its harmonic spectrum, by frozen waves, found no imaginary mode at its own wavevectors."]}, "run_times": {"this_property": ["r²SCAN relaxation in a fixed cell, 3 runs (7 atoms, 500 k-points, 1 step): 3 to 4 s each on 4 vCPUs, summing to 10 s.", "r²SCAN DFPT Γ-point phonons with their ground state, 3 runs (7 atoms, 128 k-points): 15 to 16 s each on 4 vCPUs (AMD EPYC), summing to 46 s.", "Together these used 3.7 vCPU-minutes."]}}